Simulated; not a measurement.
{"material": "amorphous Ba₂Nd₂O₅ on 4H-SiC", "family": "amorphous insulators on GaN and silicon carbide", "design": {"channel": "4H-SiC", "host": "Nd", "guest": "Ba", "share": 0.5, "nitrogen": 0}, "what": "one cell of amorphous Ba₂Nd₂O₅", "formula": "Ba20Nd20O50", "method": "Quenched from the melt with the learned potential PET-MAD, which also gave the vibrations, and relaxed with its cell in r²SCAN (our DFT code). The gap with vibrations is from one snapshot, so its difference from the gap at rest is noisy. A gap is at Γ. It passes over one filled level for every 20 anions, and up to as many empty ones that are spread over fewer than ten atoms. The optical permittivity is from r²SCAN in VASP.", "check_against_measurements": {"summary": "Barriers for holes were compared with 18 photoemission values from three groups, mostly of simple oxides on GaN. A change of insulator within one group's values was 0.63 eV off, against 1.03 eV for predicting no change, but among the metal oxides alone it was hardly better than predicting no change. Barriers for electrons failed the same check (1.6 eV off, no better than no change), and oxynitrides, the interface's own dipole and the other properties are unchecked.", "properties": {"barrier for holes": {"bar": "missed, with an error in a change of 0.63 eV, where 0.5 was allowed and predicting no change gives 1.03", "least_change_taken_as_resolved": "0.65 eV"}}, "failed": {"barrier for electrons": "an error in a change of 1.63 eV, against a bar of 0.50 and 1.60 for predicting no change"}}, "known_limit": "Against 12 measured cases on GaN and SiC, ten of this method's conduction edges were within about 0.8 eV, as often high as low. MgO's was about 3 eV too low, and that of an oxide of Al and Ti 1.5 eV too high. So a change in the barrier for electrons between insulators was no better than predicting none. Where our DFT code holds a lanthanide's 4f shell in the core, it uses pslibrary's PAW files with an added f projector. That projector was set by agreement with VASP, so a repeat in VASP isn't wholly independent.", "caveats": ["The learned potential treated Nd as La. DFT has Nd with its 4f shell in the core, so the edges leave out any 4f levels.", "By our own rule, a cell is partly crystallised if its cations' strongest Bragg peak is over half a perfect crystal's. Glassy ones have 0.15 to 0.4 of it, and some lie between.", "The hybrid's gaps of these glasses can miss those of real films by about 2 eV either way. Silica's is 9.9 eV against a measured 8.9 (Afanas'ev and Stesmans, 2000), and MgO's barriers on GaN are 2.3 eV for holes and 0.1 for electrons, against a measured 1.2 and 2.8 (Supardan and colleagues, 2019)."], "quench_ps": 13.8, "partly_crystallised": false, "density_g_cm3": 5.665, "optical_permittivity_zz": 3.719, "gap_ev": {"r2scan": 2.542, "hse06": 3.379, "dielectric_dependent_pbe0": 4.253, "dielectric_dependent_pbe0_with_vibrations": 4.017}, "cations": {"Ba": {"anions_around": 5.05, "median_bond_angstrom": 2.67}, "Nd": {"anions_around": 5.8, "median_bond_angstrom": 2.399}}, "largest_force_left_ev_angstrom": 0.022, "structure_from_learned_potential": {"lattice_angstrom": [[12.65, 0.0, 0.0], [0.0, 12.65, 0.0], [0.0, 0.0, 12.65]], "sites_fractional": [["Nd", 0.0252, 0.913, 0.1381], ["Ba", 0.1677, 0.9572, 0.7499], ["Ba", 0.2845, 0.8302, 0.9853], ["O", 0.9408, 0.0746, 0.1775], ["O", 0.9888, 0.9741, 0.6221], ["O", 0.1995, 0.9709, 0.1043], ["O", 0.2367, 0.1403, 0.6627], ["O", 0.0396, 0.7311, 0.1226], ["Ba", 0.5718, 0.3353, 0.6151], ["O", 0.186, 0.8314, 0.5745], ["Nd", 0.7473, 0.9346, 0.9716], ["O", 0.7856, 0.8639, 0.1665], ["O", 0.1844, 0.298, 0.4095], ["O", 0.6156, 0.6965, 0.2797], ["Ba", 0.8344, 0.6657, 0.1894], ["O", 0.9693, 0.544, 0.3041], ["O", 0.7409, 0.4212, 0.732], ["O", 0.3018, 0.255, 0.8819], ["O", 0.6988, 0.7975, 0.8776], ["Ba", 0.5898, 0.472, 0.2922], ["O", 0.1222, 0.1082, 0.8676], ["O", 0.2407, 0.5255, 0.3407], ["Ba", 0.7007, 0.1776, 0.7963], ["Nd", 0.6239, 0.7299, 0.4817], ["Ba", 0.8299, 0.8535, 0.6898], ["O", 0.9533, 0.0887, 0.4232], ["O", 0.1441, 0.3046, 0.186], ["Ba", 0.7358, 0.6128, 0.824], ["O", 0.959, 0.2257, 0.7611], ["Ba", 0.2028, 0.1794, 0.0397], ["O", 0.2749, 0.8203, 0.3238], ["Nd", 0.9526, 0.0999, 0.9066], ["O", 0.9205, 0.6873, 0.7667], ["Ba", 0.1015, 0.6822, 0.6796], ["O", 0.6649, 0.3033, 0.2237], ["O", 0.4244, 0.4771, 0.17], ["Ba", 0.8293, 0.5031, 0.583], ["O", 0.4012, 0.2072, 0.1318], ["O", 0.8765, 0.5745, 0.999], ["Nd", 0.5323, 0.1788, 0.2625], ["O", 0.4849, 0.006, 0.3462], ["Ba", 0.5308, 0.8597, 0.7806], ["O", 0.3608, 0.9608, 0.8452], ["O", 0.6893, 0.4182, 0.4623], ["O", 0.4396, 0.2958, 0.3687], ["Ba", 0.4417, 0.3543, 0.9834], ["Nd", 0.6096, 0.0369, 0.5], ["O", 0.5604, 0.8778, 0.586], ["O", 0.995, 0.8672, 0.3307], ["O", 0.5237, 0.2523, 0.8342], ["Nd", 0.9179, 0.1485, 0.6023], ["Nd", 0.0886, 0.9469, 0.469], ["O", 0.6032, 0.0129, 0.8731], ["Ba", 0.3677, 0.8516, 0.5033], ["Nd", 0.06, 0.1867, 0.304], ["Nd", 0.7854, 0.2765, 0.3997], ["O", 0.1147, 0.5237, 0.5659], ["Nd", 0.84, 0.9739, 0.3247], ["O", 0.7202, 0.6747, 0.6187], ["Nd", 0.1462, 0.2739, 0.7847], ["O", 0.2023, 0.062, 0.3733], ["O", 0.9444, 0.9049, 0.9729], ["Nd", 0.0608, 0.434, 0.4257], ["Ba", 0.1103, 0.6892, 0.3117], ["Nd", 0.3987, 0.1427, 0.7645], ["O", 0.3668, 0.3453, 0.6086], ["Ba", 0.8833, 0.386, 0.8768], ["O", 0.9326, 0.3195, 0.5043], ["Ba", 0.9995, 0.4275, 0.127], ["Ba", 0.4025, 0.6679, 0.2578], ["Nd", 0.3033, 0.3717, 0.2577], ["O", 0.07, 0.3319, 0.9359], ["Ba", 0.3192, 0.5191, 0.5283], ["O", 0.4426, 0.8716, 0.1376], ["O", 0.9079, 0.2894, 0.2536], ["O", 0.7358, 0.1632, 0.5736], ["O", 0.1496, 0.7527, 0.8651], ["O", 0.8262, 0.0161, 0.813], ["Nd", 0.3157, 0.9729, 0.2511], ["O", 0.8193, 0.2199, 0.9723], ["O", 0.4484, 0.6701, 0.4661], ["O", 0.6413, 0.0486, 0.1214], ["Nd", 0.6064, 0.8823, 0.2307], ["Nd", 0.9859, 0.7186, 0.94], ["Ba", 0.4721, 0.0488, 0.011], ["O", 0.4815, 0.1331, 0.595], ["Nd", 0.7849, 0.1854, 0.1441], ["O", 0.7076, 0.1137, 0.3417], ["O", 0.7018, 0.8876, 0.408], ["Nd", 0.3165, 0.2078, 0.5054]]}, "structure_after_r2scan": {"lattice_angstrom": [[12.585, -0.467, 0.242], [-0.467, 12.391, 0.252], [0.242, 0.252, 12.115]], "sites_fractional": [["Nd", 0.0333, 0.9233, 0.1338], ["Ba", 0.1144, 0.9488, 0.7671], ["Ba", 0.2657, 0.8059, 0.975], ["O", 0.9534, 0.0913, 0.1674], ["O", 0.9741, 0.9609, 0.6166], ["O", 0.211, 0.9596, 0.0854], ["O", 0.2316, 0.0338, 0.586], ["O", 0.0089, 0.7336, 0.1272], ["Ba", 0.5518, 0.3143, 0.6154], ["O", 0.142, 0.7996, 0.5349], ["Nd", 0.7836, 0.9464, 0.9735], ["O", 0.7977, 0.8849, 0.1679], ["O", 0.171, 0.2984, 0.4169], ["O", 0.6197, 0.7075, 0.2923], ["Ba", 0.837, 0.7177, 0.2598], ["O", 0.9788, 0.5741, 0.472], ["O", 0.7018, 0.4012, 0.7559], ["O", 0.3175, 0.3513, 0.9073], ["O", 0.7843, 0.7761, 0.9154], ["Ba", 0.6019, 0.4823, 0.2627], ["O", 0.1995, 0.1318, 0.8351], ["O", 0.2318, 0.5325, 0.3723], ["Ba", 0.6977, 0.1739, 0.8032], ["Nd", 0.6029, 0.7429, 0.4917], ["Ba", 0.8168, 0.8405, 0.7023], ["O", 0.9501, 0.1133, 0.4298], ["O", 0.1604, 0.3248, 0.1728], ["Ba", 0.7157, 0.582, 0.8566], ["O", 0.0195, 0.2308, 0.7335], ["Ba", 0.2323, 0.1957, 0.0328], ["O", 0.2751, 0.8299, 0.328], ["Nd", 0.9862, 0.1457, 0.9046], ["O", 0.8912, 0.6419, 0.75], ["Ba", 0.079, 0.6575, 0.6726], ["O", 0.6393, 0.3133, 0.1519], ["O", 0.4282, 0.5002, 0.1754], ["Ba", 0.7968, 0.5265, 0.579], ["O", 0.4131, 0.1629, 0.1252], ["O", 0.8842, 0.5364, 0.9765], ["Nd", 0.5271, 0.1941, 0.2591], ["O", 0.4908, 0.012, 0.3319], ["Ba", 0.5317, 0.8185, 0.7815], ["O", 0.3636, 0.9245, 0.819], ["O", 0.6755, 0.4058, 0.4462], ["O", 0.4225, 0.3039, 0.3615], ["Ba", 0.4915, 0.3443, 0.9706], ["Nd", 0.6035, 0.0393, 0.4932], ["O", 0.5442, 0.8825, 0.5892], ["O", 0.9785, 0.8788, 0.3297], ["O", 0.495, 0.1863, 0.8303], ["Nd", 0.9131, 0.1358, 0.6219], ["Nd", 0.0884, 0.9588, 0.4685], ["O", 0.6403, 0.9586, 0.8588], ["Ba", 0.3402, 0.862, 0.5257], ["Nd", 0.0612, 0.202, 0.29], ["Nd", 0.7949, 0.28, 0.4185], ["O", 0.1529, 0.4683, 0.6521], ["Nd", 0.8458, 0.001, 0.3223], ["O", 0.671, 0.6819, 0.6506], ["Nd", 0.1933, 0.3199, 0.7777], ["O", 0.1971, 0.0788, 0.3329], ["O", 0.9764, 0.9436, 0.9598], ["Nd", 0.0655, 0.4214, 0.4987], ["Ba", 0.109, 0.6983, 0.3481], ["Nd", 0.3604, 0.1021, 0.7355], ["O", 0.3261, 0.288, 0.6358], ["Ba", 0.9131, 0.4002, 0.8128], ["O", 0.9069, 0.335, 0.5528], ["Ba", 0.0142, 0.4333, 0.0938], ["Ba", 0.4046, 0.6858, 0.2679], ["Nd", 0.2934, 0.3982, 0.269], ["O", 0.0658, 0.3214, 0.9353], ["Ba", 0.3349, 0.4978, 0.5445], ["O", 0.4524, 0.8664, 0.1361], ["O", 0.9043, 0.3085, 0.2552], ["O", 0.728, 0.1566, 0.5772], ["O", 0.1154, 0.7503, 0.8579], ["O", 0.8589, 0.054, 0.7998], ["Nd", 0.3238, 0.9799, 0.2314], ["O", 0.837, 0.2309, 0.9547], ["O", 0.4329, 0.6764, 0.4869], ["O", 0.6661, 0.0511, 0.097], ["Nd", 0.611, 0.904, 0.2265], ["Nd", 0.9509, 0.7113, 0.9462], ["Ba", 0.4913, 0.0269, 0.9832], ["O", 0.4635, 0.127, 0.5629], ["Nd", 0.7823, 0.2092, 0.1337], ["O", 0.7064, 0.1355, 0.3252], ["O", 0.7009, 0.8996, 0.4062], ["Nd", 0.299, 0.1852, 0.4794]]}, "run_times": ["r²SCAN and HSE06 on the channel's crystal in our DFT code (8 atoms): 8 s on 16 vCPUs (Intel Xeon).", "melt, quench and vibrations of the glass with PET-MAD, 6 runs (90 atoms): 1,084 to 1,585 s each on 4 vCPUs (AMD EPYC).", "r²SCAN relaxation of the glass in our DFT code, 6 runs (90 atoms): 203 to 936 s each on 16 vCPUs (AMD EPYC, Intel Xeon).", "levels of the glass in our DFT code, once with HSE06 and twice with dielectric-dependent PBE0, 6 runs (90 atoms): 260 to 542 s each on 16 vCPUs (AMD EPYC).", "melt and quench of the insulator on the channel with PET-MAD, 10 runs (261 atoms): 776 to 1,365 s each on 16 vCPUs (AMD EPYC, Intel Xeon).", "r²SCAN relaxation of the stack in our DFT code, 10 runs (357 atoms): 245 to 830 s each on 16 vCPUs (AMD EPYC, Intel Xeon)."]}